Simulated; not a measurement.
{"formula": "Li2Pb2NpO6", "space_group": "P-3", "property": "band gap", "method": {"name": "HSE06, without phonons or spin–orbit coupling", "program": "dft", "known_error": "We have no test on such magnets, and in our tests on four magnetic dioxides of actinides HSE06 missed the measured gap by 0.3 eV on average."}, "notes": ["The least direct gap is taken within one spin.", "HSE06's band edges were sought on its k-mesh, at points where the ground state's bands lie at or near their edges, and where its own levels pointed to a narrower gap. So a place that symmetry doesn't fix is usually taken from those bands, and is only rough.", "Spin–orbit coupling, which is left out, splits a partly filled f shell, and may change this gap markedly.", "Coordinates of k are in the reciprocal axes of the conventional cell.", "The remaining notes are on the crystal's structure and ground state.", "A partly filled 5f shell has several states in r²SCAN, and a calculation can end in one that is up to 0.1 eV per atom above the lowest, with another gap and another ranking of the magnetic orders.", "The ground state's moments on neptunium are the spins alone, without the orbital moments that spin–orbit coupling brings. The real moments on neptunium, and their order, may be quite different, or they may vanish.", "r²SCAN puts the filled 5f levels of neptunium too high and the empty ones too low, so the real gap may be much wider than r²SCAN's, as it was by 1.5 to 2 eV in our tests of three dioxides.", "r²SCAN+rVV10 can choose the wrong magnetic order, or give one to a crystal that really has none."], "caution": "The crystal's structure or ground state is in some doubt; see the notes after the results.", "structure": {"cell": {"a": 5.352, "c": 6.996}, "sites": [["Li", "2d", "1/3", "2/3", 0.0861], ["Pb", "2d", "1/3", "2/3", 0.6476], ["Np", "1a", 0, 0, 0], ["O", "6g", 0.012, 0.3259, 0.8353]], "relaxed_in": "r²SCAN+rVV10", "starting_structure": "a calculated one from the Alexandria database"}, "values": {"band_gap_eV": 3.12, "gap_type": "indirect", "valence_top_at": "A", "conduction_bottom_at": "near k = (0.66, −0.33, 0.25)", "least_direct_gap_eV": 3.33, "least_direct_gap_at": "A", "band_gap_with_spin_orbit_eV": null}, "ground_state": {"method": "r²SCAN+rVV10", "program": "dft", "energy_above_hull_meV_per_atom": 63, "band_gap_eV": 1.98, "band_gap_with_spin_orbit_eV": 1.8, "magnetic_order": "ferromagnetic", "kind_of_order_is_decided_in_this_method": false}, "notes_on_the_results": {"notes": ["Both edges belong to the majority spin.", "HSE06 with spin–orbit coupling isn't set up here for magnets. The change that the coupling makes in r²SCAN+rVV10 would leave a gap of 2.94 eV, but what it does to this partly filled shell there needn't hold in HSE06.", "The remaining notes are on the crystal's structure and ground state.", "The magnetic order is undecided, since the lowest states are too close to rank with confidence.", "The gap depends on the order: in r²SCAN+rVV10 and on the same k-points, another state, with opposed spins and no net moment, has a gap that is 0.06 eV wider."]}, "run_times": {"this_property": ["HSE06 single point with band energies, 2 runs (11 atoms, 48 k-points, bands at 4 k-points, spin-polarised): 57 to 93 s each on 16 vCPUs.", "PBEsol+U single point, 2 runs (11 atoms, 18 k-points, spin-polarised): 13 to 14 s each on 4 vCPUs (Intel Xeon).", "PBEsol+U search for the lowest filling of the orbitals (11 atoms, 18 k-points, spin-polarised, light settings): 2.3 min on 4 vCPUs (Intel Xeon).", "Together these used 51 vCPU-minutes."]}}